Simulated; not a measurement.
{"formula": "Na2PtBr4", "space_group": "I4/mmm", "property": "electric field gradients and quadrupole couplings", "method": {"name": "r²SCAN+rVV10", "program": "dft", "known_error": "In our tests on 74 crystals, 83 quadrupole couplings of various elements lay typically 10% from the measured ones, and within 25% four times in five, though small ones can be far off."}, "notes": ["The gradients are for atoms at rest. Vzz is the tensor's principal value of largest size. A coupling is the size of eQVzz/h, for the isotope's tabulated quadrupole moment Q (Stone, IAEA, INDC(NDS)-0833, 2021).", "Spin–orbit coupling is left out, which can move the gradients at and beside Pt. In our tests it moved some heavy elements' by next to nothing, and Bi's in Bi₂Se₃ by over half.", "The remaining notes are on the crystal's structure and ground state.", "In our tests on compounds of Rh, Ir, Pd, Pt or Au with oxygen or a halogen, the gap in r²SCAN+rVV10 was typically 30 to 50% narrower than HSE06's, which may itself be too wide.", "With spin–orbit coupling a gap in r²SCAN+rVV10 is usually too narrow, so it needn't be nearer the real one than the gap without."], "values": {"sites": {"Na": {"Vzz_1e21_V_per_m2": 0.006, "asymmetry": 0.0, "isotope": "23Na", "quadrupole_coupling_size_MHz": 0.014, "highest_NQR_line_MHz": 0.007}, "Pt": {"Vzz_1e21_V_per_m2": null}, "Br": {"Vzz_1e21_V_per_m2": 37.5, "asymmetry": 0.05, "Vzz_axis": "at right angles to c (towards a neighbouring Pt)", "isotope": "79Br", "quadrupole_coupling_size_MHz": 280, "highest_NQR_line_MHz": 140}}}, "structure": {"cell": {"a": 7.079, "c": 7.687}, "sites": [["Na", "4d", 0, 0.5, 0.25], ["Pt", "2a", 0, 0, 0], ["Br", "8h", 0.2435, 0.2435, 0]], "relaxed_in": "r²SCAN+rVV10", "starting_structure": "a calculated one from the Alexandria database"}, "ground_state": {"method": "r²SCAN+rVV10", "program": "dft", "energy_above_hull_meV_per_atom": 77, "magnetic_order": "none"}, "notes_on_the_results": {"notes": ["In 10²¹ V/m², Vzz comes out as −15.3 (asymmetry 0.00) at Pt. That isn't given as a value, since it's what is left of large parts that cancel, on which our codes have disagreed.", "Among the atoms of Br, Vzz lies along 2 different directions.", "By Löwdin's projections, Br's p orbital along the axis of Vzz holds 1.59 electrons, and the two across it 1.94 each on average. These counts move charge from anions to cations, so they compare only between sites with like neighbours, and to about 0.03 electron. In our tests such counts followed large changes of a gradient, but not always those of about 10%."]}, "run_times": {"this_property": ["r²SCAN+rVV10 single point with electric field gradients (7 atoms, 192 k-points): 14 s on 4 vCPUs (Intel Xeon).", "r²SCAN+rVV10 single point (7 atoms, 192 k-points): 13 s on 4 vCPUs (Intel Xeon).", "Together these used 1.8 vCPU-minutes."]}}